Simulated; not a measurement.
{"formula": "Mg5Au2Ga5", "space_group": "C2/m", "property": "plasma frequency and Fermi velocity", "method": {"name": "r²SCAN", "program": "The DFT code and BoltzTraP2 26.3.1", "known_error": "In our tests on 28 metals, its plasma frequencies missed the measured ones by 13% in the median and were mostly too high, most of all in the magnets Fe and FeSn, at 1.7 and 2.6 times the measured."}, "notes": ["BoltzTraP2 interpolated the bands from 4988 irreducible k-points. The sums over the Fermi surface are at 300 K, without spin–orbit coupling. The plasma frequency is Drude's, unscreened. All electrons are taken to have one mean free path λ, which isn't calculated. Correlations that make electrons heavier are left out."], "structure": {"cell": {"a": 14.187, "b": 4.335, "c": 9.655, "beta": 130.21}, "sites": [["Mg", "2a", 0, 0, 0], ["Mg", "4i", 0.1009, 0, 0.4024], ["Mg", "4i", 0.1847, 0, 0.83], ["Au", "4i", 0.3478, 0, 0.7544], ["Ga", "2d", 0, 0.5, 0.5], ["Ga", "4i", 0.2742, 0, 0.337], ["Ga", "4i", 0.4336, 0, 0.1499]], "relaxed_in": "r²SCAN", "starting_structure": "a calculated one from the Alexandria database"}, "values": {"plasma_frequency_eV": 6.03, "rms_fermi_velocity_1e5_m_per_s": 9.6, "resistivity_times_mean_free_path_1e-16_ohm_m2": 13.7, "lowest_plasma_frequency_eV": 5.2, "highest_plasma_frequency_eV": 6.62, "resistivity_times_mean_free_path_along_best_axis_1e-16_ohm_m2": 11.5, "resistivity_times_mean_free_path_along_worst_axis_1e-16_ohm_m2": 17.5}, "ground_state": {"method": "r²SCAN", "program": "dft", "energy_above_hull_meV_per_atom": 60, "magnetic_order": "none"}, "notes_on_the_results": {"notes": ["The plasma frequency is 6.62 eV at 10° from the normal to the ab plane, 6.18 along b and 5.20 at 10° from a, with a root mean square of 6.03. On their own k-mesh, these sums have 0.28 states per eV and atom at the Fermi level.", "The resistivity times λ is 11.5 × 10⁻¹⁶ Ω m² at 8° from the normal to the ab plane, 13.3 along b and 17.5 at 8° from a, with a harmonic mean of 13.7."]}, "run_times": {"this_property": ["r²SCAN single point with band energies, 13 runs (12 atoms, 192 k-points): from 17 s (bands at 104 k-points) to 66 s (bands at 1,247 k-points) on 16 vCPUs (Intel Xeon), summing to 8.8 min.", "BoltzTraP2, band interpolation and Boltzmann transport, 4 runs (12 atoms, 8 bands): from 10 s (275 irreducible k-points) to 33 s (1,840 irreducible k-points) on 4 vCPUs (AMD EPYC), summing to 70 s.", "BoltzTraP2, band interpolation and Boltzmann transport (12 atoms, 8 bands, 4,988 irreducible k-points): 64 s on 32 vCPUs (Intel Xeon).", "Together these used 3.0 vCPU-hours."]}}